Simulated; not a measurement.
{"property": "XPS core-level shifts at a defect", "host": "β-Ga₂O₃", "formula": "Ga2O3", "space_group": "C2/m", "defect": "Ca on a site of Ga next to Li on a site of Ga", "symbol": "Ca_Ga–Li_Ga(-1)", "charge": -1, "series": ["Core-level shifts of Li in β-Ga₂O₃", "Core-level shifts of Ca in β-Ga₂O₃", "Core-level shifts of the host's atoms around a guest on a site of Ga next to Li on a site of Ga in β-Ga₂O₃"], "method": "Every value is calculated by DFT, and not measured, in the plane-wave PAW program VASP 6.6.1. The cell has 170 sites, on a lattice from r²SCAN in our DFT code, with one mean-value k-point, a cutoff of 410 eV, a finer grid for the density than usual and the PAW files Ca_sv, Ga_d_GW, Li_GW and O. The start is the lowest state of this charge in an earlier search of many sites, shapes and spins, in r²SCAN and HSE06. Its relaxation is in the meta-GGA r²SCAN, as a closed shell. That state's bonds, charges and core levels are used to choose at most three atoms, within 5.5 Å of the defect. On that structure, r²SCAN, the screened hybrid HSE06 and the GGA PBEsol give each one's binding energy as the difference of two total energies (ΔSCF), without and with a whole core hole. Its electron leaves the cell, the valence electrons relax, and the atoms and the other core electrons are held. The hole has no spin, and there is no spin–orbit coupling. Such an energy holds a constant of the PAW file, so only its shift is given, from a reference in the same supercell. Our own code aligns each cell with the perfect one by its far atoms' core levels, and takes out the potential of a charged defect's images, as Kumagai and Oba's point charges (Phys. Rev. B 89, 195205) in the crystal's calculated static permittivity. Bader charges are from critic2, with the smooth valence density summed in the whole density's basins, so they can differ from all-electron ones. The warm-ups start from neutral atoms' density, which in a charged cell draws a harmless warning from VASP's mixer (BRMIX).", "definitions": "A positive shift is to a higher binding energy. It's that between two peaks of one sample, with one Fermi level, in the limit of few defects. A defect that moves the Fermi level also moves all the peaks together, which isn't counted. A charged defect's own potential is counted, with no screening by free carriers or by a nearby defect of the other sign. The initial-state part is from the Kohn–Sham core level in the ground state, and the screening part is the rest, which is negative where the electrons screen the hole better than at the reference. The final state is the one that an SCF with a closed shell reached, and there are no satellites, widths or intensities. Few atoms lie beside a dilute defect, so a shift doesn't show that its peak could be seen. A small v is a vacancy.", "lab_check": "This method missed its lab check, whose mark was a mean miss of 25%. On 36 shifts of a host's atom with one or two known bonds changed, r²SCAN's mean miss was 0.63 eV, or 56% of the measured shifts' mean size (59% in HSE06 and 52% in PBEsol). Of the 34 that were measured at 0.3 eV or more, it gave 33 the right sign and 1 almost no shift, but it gave the smaller shift of Si–H in silicon the wrong sign. All are lines of O, C, Si, Ge or As, so no metal's line was checked, and none was measured at a lone defect in a bulk crystal. They are of the same bond at a surface, at an interface or in a film, where its strain, screening and charge differ. Our shift was too large in 13 of the 14 where our defect was charged (mostly O–H), and too small in 15 of the 22 where it was neutral. On 6 shifts between two forms of a guest, mostly in heavily doped or implanted samples, r²SCAN's mean miss was 2.55 eV (89%), with every sign right. Most of that miss is from two shifts in SiO₂ between forms of opposite charge, which it made about 2.5 times too large.", "known_error": "In our tests in r²SCAN, a cell about twice as large moved 35 shifts at 16 charged defects by a mean 0.02 eV (1.5% of their mean size) and at most 0.08, and 12 shifts at 6 neutral ones by a mean 0.04 eV (6%) and at most 0.15, at a deep defect in silicon. A cutoff of 600 eV with harder PAW files for the light elements moved 20 shifts by a mean 0.01 eV (0.7%). Like atoms' core levels in the perfect cells differ by up to 0.04 eV, and mostly by under 0.01, so a shift of under 0.1 eV means little. Searching 61 defects again, with three times the random moves, found a lower state at 7 of their 183 stable charges (4%).", "lines": [{"line": "Li 1s", "atom": "Li1", "which": "the defect's own Li", "neighbours_in_r²SCAN": "4 O at 1.79 to 1.92 Å", "Bader_charge_in_r²SCAN_e": 0.84, "against": "the line of Li_Ga(-2) in the same crystal", "shift_eV": {"r²SCAN": 0.4, "HSE06": 0.42, "PBEsol": 0.42}, "agreement_between_methods": "The three methods agree on the sign. They span 0.02 eV, or 5% of their mean size.", "parts_in_r²SCAN_eV": {"initial_state": 0.57, "screening": -0.17}, "alignment_and_images_included_in_r²SCAN_eV": 0.33, "reference_sites_in_r²SCAN": [{"neighbours": "6 O at 1.98 to 2.26 Å", "Bader_charge_e": 0.87}]}, {"line": "Ca 2p", "atom": "Ca2", "which": "the defect's own Ca", "neighbours_in_r²SCAN": "7 O at 2.16 to 2.89 Å", "Bader_charge_in_r²SCAN_e": 1.58, "against": "the line of Ca_Ga(-1) in the same crystal", "shift_eV": {"r²SCAN": 0.89, "HSE06": 0.94, "PBEsol": 0.81}, "agreement_between_methods": "The three methods agree on the sign. They span 0.13 eV, or 15% of their mean size.", "parts_in_r²SCAN_eV": {"initial_state": 0.98, "screening": -0.09}, "alignment_and_images_included_in_r²SCAN_eV": -0.07, "reference_sites_in_r²SCAN": [{"neighbours": "6 O at 2.16 to 2.32 Å", "Bader_charge_e": 1.55}]}, {"line": "O 1s", "atom": "O6", "which": "the O whose bonds the defect changes most, or one of several such, which is on or near a site of its own, 1.9 Å from the nearest part of the defect", "neighbours_in_r²SCAN": "1 O at 1.50 Å, 1 Li at 1.92 Å, 1 Ga at 2.01 Å and 1 Ca at 2.36 Å", "Bader_charge_in_r²SCAN_e": -0.73, "against": "the line of O on the same kind of site in the perfect crystal", "note": "With the hole the lowest empty level lies only 0.13 eV in r²SCAN and 0.05 eV in PBEsol above the highest filled one, at this k-point. So some charge may have fallen towards that hole, or another final state may lie close by, and this shift is less sure.", "shift_eV": {"r²SCAN": 1.2, "HSE06": 1.35, "PBEsol": 1.07}, "shift_from_the_mean_line_of_all_its_sites_eV": {"r²SCAN": 0.98, "HSE06": 1.12, "PBEsol": 0.85}, "agreement_between_methods": "The three methods agree on the sign. They span 0.28 eV, or 23% of their mean size.", "parts_in_r²SCAN_eV": {"initial_state": 1.14, "screening": 0.06}, "alignment_and_images_included_in_r²SCAN_eV": -0.36, "reference_sites_in_r²SCAN": [{"share": 0.33, "neighbours": "4 Ga at 1.87 to 2.08 Å", "Bader_charge_e": -1.31, "shift_from_the_mean_eV": 0.1}, {"share": 0.33, "neighbours": "3 Ga at 1.84 to 1.94 Å", "Bader_charge_e": -1.3, "shift_from_the_mean_eV": 0.12}, {"is_this_atom's": true, "share": 0.33, "neighbours": "3 Ga at 1.84 to 1.94 Å", "Bader_charge_e": -1.3, "shift_from_the_mean_eV": -0.22}]}], "structure_in_r²SCAN": {"shape": "One Li lies 0.49 Å from a 4-fold site of Ga, with 4 O at 1.79 to 1.92 Å. One Ca lies 0.47 Å from a 6-fold site of Ga, with 7 O at 2.16 to 2.89 Å. Those two atoms are 3.18 Å apart. Of the host's other atoms, these have drawn together: O–O from 2.95 to 1.50 Å. The site of Ga that holds Li is of kind 1 of 2, which has 4 O at 1.84 to 1.87 Å in the perfect crystal. The site of Ga that holds Ca is of kind 2 of 2, which has 6 O at 1.94 to 2.07 Å in the perfect crystal.", "largest_force_eV_per_Å": 0.03, "nearest_and_most_shifted_atoms": {"columns": "atom, x, y and z (Å from the defect's middle), Bader charge (e), and initial-state shift (eV; Ca 2p, Ga 2p, Li 1s and O 1s) from its own site in the perfect crystal, or for one of the defect's own atoms from its reference", "rows": ["Li1 -0.085 -0.604 -1.470 +0.84 +0.57", "Ca2 0.085 0.604 1.470 +1.58 +0.98", "O3 1.399 -0.779 -2.456 -1.33 -1.36", "O4 -1.094 0.854 -1.159 -1.34 -1.41", "O5 -0.775 -2.170 -0.780 -0.73 +1.41", "O6 0.007 -1.422 0.266 -0.73 +1.14", "O7 -2.072 0.732 1.597 -1.32 -1.16", "O8 0.587 2.548 0.590 -1.33 -1.25", "O9 2.070 0.697 2.642 -1.34 -0.77", "O10 -0.092 -0.941 3.284 -1.32 -0.58", "O11 -0.082 2.343 3.302 -1.31 -0.78", "O12 -0.449 0.721 -4.024 -1.30 -0.25", "Ga13 -0.082 2.343 -1.090 +1.88 -0.82", "O14 -0.465 -2.307 -3.927 -1.31 -0.13", "Ga15 1.495 0.693 -3.738 +1.99 -0.48", "O16 -2.754 -0.821 -2.988 -1.31 -0.10"]}, "references": {"Ca_Ga(-1)": "One Ca lies on a 6-fold site of Ga, with 6 O at 2.16 to 2.32 Å. The site of Ga that holds Ca is of kind 2 of 2, which has 6 O at 1.94 to 2.07 Å in the perfect crystal.", "Li_Ga(-2)": "One Li lies on a 6-fold site of Ga, with 6 O at 1.98 to 2.26 Å. The site of Ga that holds Li is of kind 2 of 2, which has 6 O at 1.94 to 2.07 Å in the perfect crystal."}, "primitive_cell_Å": ["0.0000 3.0398 0.0000", "-1.3888 0.0000 5.6410", "6.1283 -1.5199 0.0022"], "supercell_matrix": [[-2, -2, -1], [-4, 1, 0], [1, -1, -2]], "nearest_image_Å": 12.6}, "run_times": ["r²SCAN relaxation in VASP, with core levels and a triplet's single point, 3 runs (170 atoms): 1,922 to 4,234 s each on 16 vCPUs (AMD EPYC, Intel Xeon).", "r²SCAN relaxation of the perfect cell in VASP, with core levels (170 atoms): 1,010 s on 16 vCPUs (AMD EPYC).", "r²SCAN single point in VASP, and its Bader charges in critic2, 4 runs (170 atoms): 614 to 747 s each on 16 vCPUs (AMD EPYC).", "r²SCAN single points without a core hole and with each, in VASP, from a semilocal warm-up, 4 runs (170 atoms): 704 to 3,109 s each on 16 vCPUs (AMD EPYC, Intel Xeon).", "HSE06 single point without a core hole, in VASP, from a semilocal warm-up, 4 runs (170 atoms): 2,408 to 2,916 s each on 16 vCPUs (AMD EPYC).", "HSE06 single point with a core hole, in VASP, from a semilocal warm-up, 8 runs (170 atoms): 1,899 to 4,364 s each on 16 vCPUs (AMD EPYC, Intel Xeon).", "PBEsol single points without a core hole and with each, in VASP, from a semilocal warm-up, 4 runs (170 atoms): 421 to 834 s each on 16 vCPUs (AMD EPYC, Intel Xeon).", "PBEsol single point without a core hole, in VASP, from a semilocal warm-up (170 atoms): 371 s on 16 vCPUs (AMD EPYC)."]}